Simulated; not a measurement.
{"formula": "Ca2Br3Cl", "space_group": "P-3m1", "property": "relaxed structure and formation energy", "method": {"name": "r²SCAN+rVV10", "program": "dft", "known_error": "On layered crystals in our tests, it missed measured formation enthalpies by 0.08 eV per atom and volumes by 1.9% on average. Its competing phases and elements may have used any of our builds. Put on one zero, their energies agreed within 0.13 meV per atom in nine of ten, but about one magnetic run in fifty ended in another state."}, "notes": ["A learned potential took the relaxation's first steps, and DFT finished it. No distortion of lower symmetry was looked for, except any that an order of spins or orbitals brings, so the crystal may be unstable against one.", "The hull is built from a list of measured and predicted phases of these elements, in the same method. Most of those were relaxed by a learned potential and then loosely by DFT, which in a few left the potential's cell as it was.", "A label such as Ca1 counts that element's sites, in the structure's order.", "The formation energy is relative to fcc Ca, solid Br₂ and Cl₂ molecules.", "The gap of a halide in r²SCAN+rVV10 is typically 25 to 35% too narrow, by our tests."], "structure": {"cell": {"a": 8.359, "c": 6.191}, "sites": [["Ca", "1a", 0, 0, 0], ["Ca", "3e", 0.5, 0, 0], ["Br", "6i", 0.1664, 0.8336, 0.2561], ["Cl", "2d", "1/3", "2/3", 0.7841]], "relaxed_in": "r²SCAN+rVV10", "before_relaxation": {"source": "a calculated one from the Alexandria database", "space_group": "P-3m1", "cell": {"a": 8.507, "c": 6.833}, "sites": [["Ca", "1a", 0, 0, 0], ["Ca", "3e", 0.5, 0, 0], ["Br", "6i", 0.1659, 0.8341, 0.2322], ["Cl", "2d", "1/3", "2/3", 0.8085]]}}, "values": {"formation_energy_eV_per_atom": -2.414, "energy_above_hull_meV_per_atom": 12, "cohesive_energy_eV_per_atom": 4.11, "band_gap_eV": 5.09, "gap_is_direct": true, "least_direct_gap_eV": 5.09, "density_g_per_cm3": 3.15, "volume_Å3_per_atom": 31.22, "magnetic_order": "none", "dimensions_of_bonding": 2, "is_polar": false, "nearest_neighbours_Å": {"Ca–Cl": 2.76, "Ca–Br": 2.88}, "neighbours": {"Ca1": "6 Br at 2.88 Å [CaBr₆ octahedron]", "Ca2": "2 Cl at 2.76 Å and 4 Br at 2.89 Å [CaCl₂Br₄ octahedron, angles 84 to 96°]", "Br": "3 Ca (1 at 2.88 and 2 at 2.89 Å)", "Cl": "3 Ca at 2.76 Å"}, "lowest_mixture_of_other_formulas": [{"formula": "CaBr2", "space_group": "R-3m", "share_of_atoms": 0.75, "formation_energy_eV_per_atom": -2.298, "structure_is_from": "Alexandria"}, {"formula": "CaCl2", "space_group": "Pbca", "share_of_atoms": 0.25, "formation_energy_eV_per_atom": -2.808, "structure_is_by_analogy": true}], "energy_above_that_mixture_meV_per_atom": 12}, "notes_on_the_results": {"notes": ["Through its 6 Br, Ca1 shares edges with 6 Ca. Through its 4 Br and 2 Cl, Ca2 shares edges with 6 Ca.", "The strongest bonds, judged by their lengths, form layers, and the shortest contact between those is Br–Br at 3.86 Å.", "The CaBr₂ in the mixture lies 7 meV per atom below a measured form, which is in space group Pnnm (COD 4031227).", "The CaCl₂ in the mixture lies 10 meV per atom below a measured form, which is in space group Pnnm (COD 1011280).", "Another structure of this formula, one from Alexandria in space group C2/m, lies 2 meV per atom below the crystal, which counts as a tie, and has nearly the same volume.", "No moments survive from a start with parallel spins.", "The band gap is direct, at Γ."]}, "run_times": {"relaxation_and_ground_state": ["The learned potential PET-MAD, first guess at the structure, which DFT may not use (12 atoms): 14 s on 4 vCPUs (Intel Xeon).", "r²SCAN+rVV10 single point (12 atoms, 36 k-points, spin-polarised): 36 s on 4 vCPUs (Intel Xeon).", "r²SCAN+rVV10 relaxation, 2 runs (12 atoms): 6 s (150 k-points, 2 steps) and 13 s (36 k-points, 7 steps) on 16 vCPUs (Intel Xeon).", "r²SCAN+rVV10 relaxation (12 atoms, 36 k-points, 2 steps): 15 s on 4 vCPUs (Intel Xeon).", "r²SCAN+rVV10 single point with band energies (12 atoms, 36 k-points, bands at 57 k-points): 8 s on 16 vCPUs (Intel Xeon).", "r²SCAN+rVV10 single point with band energies (12 atoms, 36 k-points, bands at 4 k-points): 19 s on 4 vCPUs (Intel Xeon).", "Together these used 13 vCPU-minutes."]}}